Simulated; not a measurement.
{"series": "on bare TiN(100): WL₆ dissociates at its bond to L", "what_changes": "the ligand L", "about": "These values are gathered from the members' own records, and the series may have further members that aren't given here. A pair of members is compared in the methods that have both. The methods disagree on it if two put it in opposite orders, each by more than any stated margin, and it's otherwise too close to tell if one is within that margin. Signs are counted likewise. A percentage is null where the mean size is within the margin. Agreement between methods doesn't show that they're right.", "quantities": [{"quantity": "the adsorption energy, in eV", "methods_and_checks": ["Plane-wave PAW DFT on slabs in the DFT code, with no zero-point terms. A learned potential proposed the structures, r²SCAN+rVV10 converged them, and any other method is a single point on those. This sort of step missed our check against measurements. Against 10 barriers from the gas to the dissociation of H₂, CH₄ and NH₃ on elemental metals, derived from experiments, r²SCAN+rVV10 was off by 0.34 eV on average (55% of their mean size), and too low in 9. Of 24 differences over 0.3 eV between those cases, r²SCAN+rVV10 had the right sign in 24, and was off by 0.26 eV (35%) on average. Most of the references are for a rigid face, where ours relaxes. That of H₂ on Ru is on the way in from the gas, where ours is a later saddle. No precursor was checked. RPBE has no dispersion term, so can put a state that dispersion binds, as it does a large adsorbed molecule, far too high. The methods' agreement is therefore also counted without it."], "members": [{"member": "CO", "note": "Its own record lists a doubt. Its path starts with one bond already parted, for which no saddle was located. Its barrier is out of a deeper well, in which a bond has already changed. The program warned of one of its states in rev-vdW-DF2 and RPBE.", "r²SCAN+rVV10": -1.7, "rev-vdW-DF2": -1.13, "RPBE": 0.78}, {"member": "F", "note": "Its own record lists a doubt. The program warned of one of its states in rev-vdW-DF2 and RPBE.", "r²SCAN+rVV10": -3.66, "rev-vdW-DF2": -2.94, "RPBE": -1.33}], "agreement": {"margin": 0.03, "all methods but RPBE": {"on_each_member's_sign": {"agree": 2, "disagree": 0}, "on_each_pair's_order": {"agree": 1, "disagree": 0}}, "all methods": {"on_each_member's_sign": {"agree": 1, "disagree": 1}, "on_each_pair's_order": {"agree": 1, "disagree": 0}}, "rev-vdW-DF2 against r²SCAN+rVV10": {"on_each_member's_sign": {"agree": 2, "disagree": 0}, "on_each_pair's_order": {"agree": 1, "disagree": 0}, "mean_difference": 0.645, "mean_absolute_difference_as_percent_of_the_mean_size": 24.1, "mean_absolute_difference_in_changes_between_members_as_percent_of_their_mean_size": 7.7}, "RPBE against r²SCAN+rVV10": {"on_each_member's_sign": {"agree": 1, "disagree": 1}, "on_each_pair's_order": {"agree": 1, "disagree": 0}, "mean_difference": 2.41, "mean_absolute_difference_as_percent_of_the_mean_size": 89.7, "mean_absolute_difference_in_changes_between_members_as_percent_of_their_mean_size": 7.7}}}, {"quantity": "the reaction energy, in eV", "methods_and_checks": ["Plane-wave PAW DFT on slabs in the DFT code, with no zero-point terms. A learned potential proposed the structures, r²SCAN+rVV10 converged them, and any other method is a single point on those. This sort of step missed our check against measurements. Against 10 barriers from the gas to the dissociation of H₂, CH₄ and NH₃ on elemental metals, derived from experiments, r²SCAN+rVV10 was off by 0.34 eV on average (55% of their mean size), and too low in 9. Of 24 differences over 0.3 eV between those cases, r²SCAN+rVV10 had the right sign in 24, and was off by 0.26 eV (35%) on average. Most of the references are for a rigid face, where ours relaxes. That of H₂ on Ru is on the way in from the gas, where ours is a later saddle. No precursor was checked. RPBE has no dispersion term, so can put a state that dispersion binds, as it does a large adsorbed molecule, far too high. The methods' agreement is therefore also counted without it."], "members": [{"member": "CO", "note": "Its own record lists a doubt. Its barrier is out of a deeper well, in which a bond has already changed. The program warned of one of its states in rev-vdW-DF2 and RPBE.", "r²SCAN+rVV10": -2.57, "rev-vdW-DF2": -1.87, "RPBE": 0.27}, {"member": "F", "note": "Its own record lists a doubt. On a finer k-mesh, r²SCAN+rVV10 gives -4.97 eV. The program warned of one of its states in rev-vdW-DF2 and RPBE.", "r²SCAN+rVV10": -4.99, "rev-vdW-DF2": -4.08, "RPBE": -2.7}], "agreement": {"margin": 0.03, "all methods but RPBE": {"on_each_member's_sign": {"agree": 2, "disagree": 0}, "on_each_pair's_order": {"agree": 1, "disagree": 0}}, "all methods": {"on_each_member's_sign": {"agree": 1, "disagree": 1}, "on_each_pair's_order": {"agree": 1, "disagree": 0}}, "rev-vdW-DF2 against r²SCAN+rVV10": {"on_each_member's_sign": {"agree": 2, "disagree": 0}, "on_each_pair's_order": {"agree": 1, "disagree": 0}, "mean_difference": 0.805, "mean_absolute_difference_as_percent_of_the_mean_size": 21.3, "mean_absolute_difference_in_changes_between_members_as_percent_of_their_mean_size": 8.7}, "RPBE against r²SCAN+rVV10": {"on_each_member's_sign": {"agree": 1, "disagree": 1}, "on_each_pair's_order": {"agree": 1, "disagree": 0}, "mean_difference": 2.56, "mean_absolute_difference_as_percent_of_the_mean_size": 67.9, "mean_absolute_difference_in_changes_between_members_as_percent_of_their_mean_size": 22.7}}}]}